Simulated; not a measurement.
{"formula": "NaBaPdH3", "space_group": "P6_3/mmc", "property": "shifts of the vibrations at Γ with pressure", "method": {"name": "harmonic modes at Γ, from force constants by perturbation theory in r²SCAN, in cells with 2% less and more volume, with the shape and atoms relaxed", "program": "The DFT code, with our own scripts for the modes and their slopes", "known_error": "In our tests on 14 insulators without moments, half of 62 measured slopes, all under 10 cm⁻¹ per GPa, were met within 0.4, and nine in ten within 1.1."}, "notes": ["A Grüneisen parameter is −d ln ν/d ln V, and a slope is that times the frequency over the bulk modulus, both at zero pressure and 0 K.", "In our tests, two codes' Grüneisen parameters differed by up to 0.15 for lines above 170 cm⁻¹, and mostly by up to 0.4 for those from 90 to 150, and none under 90 was compared. For a line near 90 cm⁻¹ that pressure softens fast, they were −5.9 and −4.4.", "Polar modes are taken at their transverse frequencies.", "The remaining notes are on the crystal's structure and ground state.", "The gap in r²SCAN is typically 20 to 30% too narrow, by our tests."], "caution": "Some of these results are doubtful; see the notes after them.", "structure": {"cell": {"a": 6.066, "c": 6.055}, "sites": [["Na", "2a", 0, 0, 0], ["Ba", "2c", "1/3", "2/3", 0.25], ["Pd", "2d", "1/3", "2/3", 0.75], ["H", "6h", 0.8312, 0.6624, 0.25]], "relaxed_in": "r²SCAN", "starting_structure": "a measured one from the Crystallography Open Database"}, "values": {"highest_mode_slope_cm-1_per_GPa": 25.0, "highest_mode_gruneisen_parameter": 0.61, "least_gruneisen_parameter_of_modes_from_50_cm-1": 0.1, "modes": [{"frequency_cm-1": 61, "symmetry": "E2g", "allowed_in": "Raman", "gruneisen_parameter": 0.9, "slope_cm-1_per_GPa": 1.5, "kinetic_energy_and_motion": "Pd 69%, Ba 31%; shifts PdH₃ groups"}, {"frequency_cm-1": 76, "symmetry": "B1g", "allowed_in": "neither Raman nor infrared", "gruneisen_parameter": 0.6, "slope_cm-1_per_GPa": 1.2, "kinetic_energy_and_motion": "Ba 77%, Pd 23%"}, {"frequency_cm-1": 84, "symmetry": "A2u", "allowed_in": "infrared", "gruneisen_parameter": 2.6, "slope_cm-1_per_GPa": 5.8, "kinetic_energy_and_motion": "Pd 50%, Ba 48%"}, {"frequency_cm-1": 93, "symmetry": "E1u", "allowed_in": "infrared", "gruneisen_parameter": 1.0, "slope_cm-1_per_GPa": 2.5, "kinetic_energy_and_motion": "Pd 59%, Ba 38%; shifts PdH₃ groups"}, {"frequency_cm-1": 96, "symmetry": "B1g", "allowed_in": "neither Raman nor infrared", "gruneisen_parameter": 1.9, "slope_cm-1_per_GPa": 4.8, "kinetic_energy_and_motion": "Pd 77%, Ba 23%; shifts PdH₃ groups"}, {"frequency_cm-1": 97, "symmetry": "E2g", "allowed_in": "Raman", "gruneisen_parameter": 1.5, "slope_cm-1_per_GPa": 3.7, "kinetic_energy_and_motion": "Ba 69%, Pd 30%"}, {"frequency_cm-1": 113, "symmetry": "E2u", "allowed_in": "neither Raman nor infrared", "gruneisen_parameter": 0.1, "slope_cm-1_per_GPa": 0.4, "kinetic_energy_and_motion": "Na 97%"}, {"frequency_cm-1": 122, "symmetry": "A2u", "allowed_in": "infrared", "gruneisen_parameter": 1.0, "slope_cm-1_per_GPa": 3.0, "kinetic_energy_and_motion": "Na 86%"}, {"frequency_cm-1": 157, "symmetry": "E1u", "allowed_in": "infrared", "gruneisen_parameter": 1.8, "slope_cm-1_per_GPa": 7.5, "kinetic_energy_and_motion": "Na 84%"}, {"frequency_cm-1": 247, "symmetry": "B2u", "allowed_in": "neither Raman nor infrared", "gruneisen_parameter": 1.19, "slope_cm-1_per_GPa": 7.7, "kinetic_energy_and_motion": "Na 100%"}, {"frequency_cm-1": 279, "symmetry": "E1u", "allowed_in": "infrared", "gruneisen_parameter": 1.91, "slope_cm-1_per_GPa": 13.9, "kinetic_energy_and_motion": "H 95%; bends PdH₃ groups"}, {"frequency_cm-1": 303, "symmetry": "E2g", "allowed_in": "Raman", "gruneisen_parameter": 1.67, "slope_cm-1_per_GPa": 13.2, "kinetic_energy_and_motion": "H 100%; bends PdH₃ groups"}, {"frequency_cm-1": 317, "symmetry": "A2g", "allowed_in": "neither Raman nor infrared", "gruneisen_parameter": 1.97, "slope_cm-1_per_GPa": 16.3, "kinetic_energy_and_motion": "H 100%; turns PdH₃ groups"}, {"frequency_cm-1": 338, "symmetry": "B1u", "allowed_in": "neither Raman nor infrared", "gruneisen_parameter": 1.7, "slope_cm-1_per_GPa": 15.0, "kinetic_energy_and_motion": "H 100%; turns PdH₃ groups"}, {"frequency_cm-1": 446, "symmetry": "E1g", "allowed_in": "Raman", "gruneisen_parameter": 1.59, "slope_cm-1_per_GPa": 18.5, "kinetic_energy_and_motion": "H 100%; turns PdH₃ groups"}, {"frequency_cm-1": 498, "symmetry": "E2u", "allowed_in": "neither Raman nor infrared", "gruneisen_parameter": 1.48, "slope_cm-1_per_GPa": 19.2, "kinetic_energy_and_motion": "H 97%; turns PdH₃ groups"}, {"frequency_cm-1": 598, "symmetry": "A2u", "allowed_in": "infrared", "gruneisen_parameter": 0.93, "slope_cm-1_per_GPa": 14.5, "kinetic_energy_and_motion": "H 97%; bends PdH₃ groups"}, {"frequency_cm-1": 677, "symmetry": "B1g", "allowed_in": "neither Raman nor infrared", "gruneisen_parameter": 0.73, "slope_cm-1_per_GPa": 12.9, "kinetic_energy_and_motion": "H 100%; bends PdH₃ groups"}, {"frequency_cm-1": 1397, "symmetry": "E2g", "allowed_in": "Raman", "gruneisen_parameter": 0.74, "slope_cm-1_per_GPa": 27.1, "kinetic_energy_and_motion": "H 99%; stretches Pd–H antisymmetrically"}, {"frequency_cm-1": 1399, "symmetry": "E1u", "allowed_in": "infrared", "gruneisen_parameter": 0.75, "slope_cm-1_per_GPa": 27.2, "kinetic_energy_and_motion": "H 99%; stretches Pd–H antisymmetrically"}, {"frequency_cm-1": 1550, "symmetry": "B2u", "allowed_in": "neither Raman nor infrared", "gruneisen_parameter": 0.62, "slope_cm-1_per_GPa": 25.0, "kinetic_energy_and_motion": "H 100%; stretches Pd–H symmetrically"}, {"frequency_cm-1": 1564, "symmetry": "A1g", "allowed_in": "Raman", "gruneisen_parameter": 0.61, "slope_cm-1_per_GPa": 25.0, "kinetic_energy_and_motion": "H 100%; stretches Pd–H symmetrically"}], "bulk_modulus_GPa": 38, "percent_change_of_axes_for_1_percent_of_volume": {"a": 0.33, "c": 0.34}}, "ground_state": {"method": "r²SCAN", "program": "dft", "energy_above_hull_meV_per_atom": 0, "magnetic_order": "none"}, "notes_on_the_results": {"notes": ["In its harmonic spectrum, by frozen waves, a mode at Γ or on the zone's boundary is too soft, beside the calculation's noise, to be sure of its frequency or that it's real."]}, "run_times": {"this_property": ["r²SCAN relaxation in a fixed cell, 5 runs (12 atoms, 6×6×6 k-mesh): from 6 s (1 step) to 10 s (3 steps) on 16 vCPUs (AMD EPYC), summing to 40 s.", "r²SCAN DFPT Γ-point phonons with their ground state, 3 runs (12 atoms, 5×5×5 k-mesh): 9 to 27 s each on 16 vCPUs, summing to 62 s.", "Together these used 27 vCPU-minutes."]}}